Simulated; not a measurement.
{"formula": "TiNiSb", "space_group": "F-43m", "property": "a calculation that gave no result", "of": "the paramagnet's gap, local moment and mass enhancement, from its frontier d bands alone", "method": {"name": "DMFT on the frontier bands, starting from the crystal as relaxed in r²SCAN", "program": "Quantum ESPRESSO 7.5", "settings": {"bands": "r2scan", "kelvin": 600}, "in_general": "Dynamical mean-field theory, by quantum Monte Carlo without magnetic order, on only the r²SCAN d bands at the Fermi level, which must stand apart. U and J come from the constrained RPA, raised by 15% (PBEsol's by 30%) where only some d orbitals count. Only density–density terms are kept. Correlations between atoms, spin–orbit coupling and other bands, which may narrow a gap, are left out. Quantum ESPRESSO gives the bands, our DFT code U and J, w2dynamics the impurity's solution, and TRIQS the lattice sums. Our own scripts choose the bands, run the loop, fit the self-energy, and derive gaps, masses and γ."}, "notes": ["Its times may leave out other runs that it had begun."], "structure": {"cell": {"a": 5.917}, "sites": [["Ti", "4a", 0, 0, 0], ["Ni", "4c", 0.25, 0.25, 0.25], ["Sb", "4b", 0.5, 0.5, 0.5]], "relaxed_in": "r²SCAN", "starting_structure": "a measured one from the Crystallography Open Database"}, "notes_on_the_results": {"notes": ["In r²SCAN without spin, more than one kind of site has d states on both sides of the Fermi level (Ti and Ni), and this method takes only one."]}, "run_times": {"this_calculation": ["Quantum ESPRESSO, r²SCAN ground state and orbital-projected bands (3 atoms): 70 s on 16 vCPUs (AMD EPYC)."]}}